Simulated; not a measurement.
{"formula": "FeGaF5", "space_group": "Immm", "property": "magnetic ordering temperature, exchange couplings and magnons", "method": {"name": "r²SCAN+U (U = 2.5 eV on Fe) fit to collinear orders' energies, with a classical Monte Carlo", "program": "The DFT code and UppASD 6.0.2", "known_error": "On oxides and fluorides with a U it was mostly too low, and came within a quarter of the measured ordering temperature for 7 of 9 in our first test but only 1 of 11 in a second, where it gave 0.1 to 2 times the measured one, and it was far too high for a ferromagnetic iodide."}, "notes": ["The couplings are from the energies of collinear orders, with the relaxed crystal held. 18 runs were made, in cells of up to 28 atoms. The k-meshes have 30 to 63 points.", "The Curie–Weiss temperature is much rougher than an ordering temperature, and can have the wrong sign where couplings compete.", "A coupling's neighbours are the number of such pairs that an atom of its first site has, on average.", "With the same couplings, quantum spins S would have mean-field and Curie–Weiss temperatures (S + 1)/S times as large as these classical ones.", "With a U the couplings and magnons may still be too strong. Classical spins order too low, which can hide that in the temperature.", "The remaining notes are on the crystal's structure and ground state.", "In our tests on five chlorides and bromides, the gap in r²SCAN with a U was up to 1.5 eV too narrow. We have tested no fluoride, whose gap may be several eV too narrow.", "r²SCAN+U can choose the wrong magnetic order, or give one to a crystal that really has none."], "caution": "Some of these results are doubtful; see the notes after them.", "structure": {"cell": {"a": 3.707, "b": 6.289, "c": 7.632}, "sites": [["Fe", "2a", 0, 0, 0], ["Ga", "2c", 0.5, 0.5, 0], ["F", "2d", 0.5, 0, 0.5], ["F", "4h", 0, 0.3004, 0.5], ["F", "4i", 0, 0, 0.2535]], "relaxed_in": "r²SCAN+U (U = 2.5 eV on Fe)", "starting_structure": "a calculated one from the Alexandria database"}, "values": {"neel_temperature_K": 0.98, "mean_field_temperature_K": 7.7, "curie_weiss_temperature_K": -12, "model_keeps_the_order": true, "magnon_bandwidth_meV": 1.2, "fastest_magnon_speed_km_per_s": 0.63, "mean_spins_with_what_they_induce_μB": {"Fe": 4.0}, "chief_couplings": [{"pair": "Fe–Fe", "distance_Å": 3.71, "neighbours": 2, "spins": "opposed", "J_meV": -0.98}, {"pair": "Fe–Fe", "distance_Å": 5.28, "neighbours": 8, "spins": "half opposed", "J_meV": -0.12}, {"pair": "Fe–Fe", "distance_Å": 6.29, "neighbours": 2, "spins": "opposed", "J_meV": -0.02}, {"pair": "Fe–Fe", "distance_Å": 7.44, "neighbours": 8, "spins": "half opposed", "J_meV": -0.01}]}, "ground_state": {"method": "r²SCAN+U", "program": "dft", "energy_above_hull_meV_per_atom": 27, "magnetic_order": "antiferromagnetic"}, "notes_on_the_results": {"notes": ["They are fitted to E = −Σ J e·e over pairs of unit vectors, so a positive J favours parallel spins. There are 6 couplings, out to 7.4 Å, which take in those of longer bonds. Of the couplings, 2 are too small to tell from none, and taken as none. The fit misses the energies by 0.01 meV per spin, where those energies span 2.5 meV per spin.", "All of one atom's couplings add up to: Fe +2.00 meV. In such a sum each counts as positive where it favours this order. In the model, parallel spins lie 2.5 meV per spin above this order, with the structure held.", "In the model this order is stable against every small turn, so no spiral, canting or other order lies lower.", "In one direction its order has next to no stiffness, since its layers or chains are hardly coupled or since couplings cancel, and a lone layer or chain of such spins never quite orders. So the Monte Carlo's figure is only an estimate: the temperature at which the order spreads across the finite sample that was simulated, or across one of its layers. Whether and where the real crystal orders would depend on its anisotropy and on quantum fluctuations, which are left out.", "The magnons are from linear spin-wave theory without anisotropy. The long waves' speed in the slowest direction couldn't be settled."]}, "run_times": {"this_property": ["r²SCAN+U single point, 8 runs (14 atoms, spin-polarised): from 10 s (48 k-points) to 17 s (63 k-points) on 4 vCPUs (AMD EPYC), summing to 1.7 min.", "r²SCAN+U single point, 10 runs (28 atoms, 30 k-points, spin-polarised): 10 to 15 s each on 16 vCPUs (AMD EPYC), summing to 1.9 min.", "UppASD, classical Heisenberg Monte Carlo temperature scan with the model's ground state and spin waves (2 spins and 20 couplings per cell, supercells of some thousands of spins): 17 s on 16 vCPUs (Intel Xeon).", "Together these used 42 vCPU-minutes."]}}